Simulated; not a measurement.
{"formula": "BaPtAs", "space_group": "P-6m2", "property": "relaxed structure and formation energy", "method": {"name": "r²SCAN+rVV10", "program": "our DFT code"}, "notes": ["A learned potential took the relaxation's first steps, and DFT finished it. No distortion of lower symmetry was looked for, except any that an order of spins or orbitals brings, so the crystal may be unstable against one.", "The values with spin–orbit coupling rest on a further run, with no atom moved. All the others leave it out. In our tests on six compounds, our DFT code and VASP differed by 0.01 eV per atom on average in the coupling's effect on the formation energy.", "The hull is built from a list of measured and predicted phases of these elements, in the same method. Most of those were relaxed by a learned potential and then loosely by DFT, which in a few left the potential's cell as it was.", "In our tests the cohesive energies of 22 transition metals missed by 0.4 eV per atom on average, and a compound carries its elements' errors in proportion.", "The states at the Fermi level are averaged over about 0.1 eV.", "The formation energy is relative to bcc Ba, fcc Pt and grey As."], "structure": {"cell": {"a": 4.314, "c": 4.774}, "sites": [["Ba", "1a", 0, 0, 0], ["Pt", "1d", "1/3", "2/3", 0.5], ["As", "1f", "2/3", "1/3", 0.5]], "relaxed_in": "r²SCAN+rVV10", "before_relaxation": {"source": "a calculated one from the Alexandria database", "space_group": "P-6m2", "cell": {"a": 4.364, "c": 4.857}, "sites": [["Ba", "1a", 0, 0, 0], ["Pt", "1d", "1/3", "2/3", 0.5], ["As", "1f", "2/3", "1/3", 0.5]]}}, "values": {"formation_energy_eV_per_atom": -1.125, "energy_above_hull_meV_per_atom": 23, "cohesive_energy_eV_per_atom": 4.93, "band_gap_eV": 0.0, "states_at_fermi_level_per_eV_per_atom": 0.55, "unenhanced_sommerfeld_coefficient_mJ_per_K2_per_mol_of_atoms": 1.3, "density_g_per_cm3": 8.79, "volume_Å3_per_atom": 25.65, "magnetic_order": "none", "formation_energy_with_spin_orbit_eV_per_atom": -1.098, "band_gap_with_spin_orbit_eV": 0.0, "states_at_fermi_level_with_spin_orbit_per_eV_per_atom": 0.68, "dimensions_of_bonding": 3, "is_polar": false, "nearest_neighbours_Å": {"Pt–As": 2.49, "Ba–Pt": 3.45}, "neighbours": {"Ba": "6 Pt at 3.45 Å and 6 As at 3.45 Å [BaAs₆ trigonal prism]", "Pt": "3 As at 2.49 Å and 6 Ba at 3.45 Å [PtAs₃ trigonal plane]", "As": "3 Pt at 2.49 Å and 6 Ba at 3.45 Å [AsPt₃Ba₆ tricapped trigonal prism]"}, "lowest_mixture_of_other_formulas": [{"formula": "Ba3Pt4As4", "space_group": "Immm", "share_of_atoms": 0.458, "formation_energy_eV_per_atom": -0.985, "structure_is_from": "Alexandria"}, {"formula": "Ba2PtAs2", "space_group": "C2/m", "share_of_atoms": 0.417, "formation_energy_eV_per_atom": -1.171, "structure_is_from": "Alexandria"}, {"formula": "BaPt2", "space_group": "Fd-3m", "share_of_atoms": 0.125, "formation_energy_eV_per_atom": -0.863, "structure_is_from": "the Materials Project"}], "energy_above_that_mixture_meV_per_atom": -78}, "notes_on_the_results": {"notes": ["Through its 6 As, Ba shares faces with 2 Ba, edges with 6 Ba and 6 Pt, and corners with 12 Ba (Ba–As–Ba 138°) and 6 Pt. Through its 3 As, Pt shares edges with 6 Ba, and corners with 6 Ba and 6 Pt (Pt–As–Pt 120°).", "The crystal lies 23 meV per atom above another structure of this formula, one from the Materials Project in space group P2_13. That structure has a formation energy of −1.148 eV per atom and 25.4 Å³ per atom, and is listed with 12 atoms in its primitive cell. On its own mesh of k-points, that structure's gap is zero in r²SCAN+rVV10. The Materials Project or the COD lists a sample in that space group.", "The relaxed crystal is itself among the listed phases, one built by analogy with a form of BaPdAs.", "No lower state came from starting with parallel spins."], "on_the_method": {"known_error": "On compounds with a large volume per atom in our tests, it missed measured formation enthalpies by 0.06 eV per atom and volumes by 1.7% on average. Its competing phases and elements may have used any of our builds. Put on one zero, their energies agreed within 0.13 meV per atom in nine of ten, but about one magnetic run in fifty ended in another state."}}, "run_times": {"relaxation_and_ground_state": ["The learned potential PET-MAD, first guess at the structure, which DFT may not use (3 atoms): 12 s on 4 vCPUs (AMD EPYC).", "Our DFT code, r²SCAN+rVV10 single point, 4 runs (3 atoms): from 7 s (135 k-points, spin-polarised) to 10 s (8×8×8 k-mesh, spin-polarised, light settings) on 4 vCPUs (AMD EPYC), summing to 35 s.", "Our DFT code, r²SCAN+rVV10 relaxation (3 atoms, 648 k-points, 4 steps): 9 s on 4 vCPUs (AMD EPYC).", "Our DFT code, r²SCAN+rVV10 relaxation (3 atoms, 3,584 k-points, 3 steps): 10 s on 16 vCPUs (AMD EPYC).", "Our DFT code, r²SCAN+rVV10 single point with band energies (3 atoms, 648 k-points, bands at 228 k-points): 14 s on 4 vCPUs (AMD EPYC).", "Our DFT code, r²SCAN+rVV10 single point with density of states (3 atoms, 2,028 k-points): 23 s on 4 vCPUs (AMD EPYC).", "Our DFT code, r²SCAN+rVV10+SOC single point with density of states (3 atoms, 2,028 k-points): 17 s on 16 vCPUs (AMD EPYC).", "Together these used 13 vCPU-minutes."]}}